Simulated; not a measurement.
{"series": "Exchange of hydroxide, oxide or water for C₂H₆O₂, to give Ti(IV) with 1 × ethylene glycol, at a net charge of q", "what_changes": "the net charge q, by protons", "about": "These values are gathered from the members' own records, and the series may have further members that aren't given here. A pair of members is compared in the methods that have both. The methods disagree on it if two put it in opposite orders, each by more than any stated margin, and it's otherwise too close to tell if one is within that margin. Signs are counted likewise. A percentage is null where the mean size is within the margin. Agreement between methods doesn't show that they're right.", "quantities": [{"quantity": "log₁₀ K of exchange, with 12 outer waters", "methods_and_checks": ["Single points in def2-TZVPD and SMD water, with any CCSD(T) in a local approximation (DLPNO) and near its basis limit, on B3LYP-D4's structures and vibrations of the lowest forms that a learned potential proposed, at 25 °C. Any CCSD(T) has ωB97M-V's outer waters. All methods share their arrangements, which scatter by about 6 kJ/mol a solute, so small differences between members may be chance. We found too few measured constants of this sort to check it. As a rough guide, this is the check of our binding constants. Against 553 binding constants that were measured, or follow from measured constants, ωB97M-V's values with 12 outer waters were 2.5 powers of ten off on average (50% of their mean size), with a mean error of +1.8.", "The local approximation can err more for a metal's oxo ions than for other species. On seven such reactions it was within 0.04 eV of canonical CCSD(T) for four, and off by 1.0, 2.2 and 2.3 powers of ten for the rest, the last being for HMnO₄'s pKa with no outer waters, which it puts at −2.0 against the canonical −4.3 (about 50% off)."], "members": [{"member": "q = +2", "note": "[TiO(H₂O)₅]²⁺ + C₂H₆O₂ ⇌ [TiO(C₂H₆O₂)(H₂O)₃]²⁺ + 2 H₂O.", "ωB97M-V": 1.9, "PBE0-D3(BJ)": 2.9, "r²SCAN-D4": 2.2, "CCSD(T)": 2.0}, {"member": "q = 0", "note": "[Ti(OH)₄(H₂O)₂] + C₂H₆O₂ ⇌ [Ti(C₂H₅O₂)(OH)₃] + 3 H₂O.", "ωB97M-V": 2.8, "PBE0-D3(BJ)": 5.1, "r²SCAN-D4": 3.5, "CCSD(T)": 3.9}, {"member": "q = −2", "note": "[TiO(OH)₄]²⁻ + C₂H₆O₂ ⇌ [TiO(C₂H₄O₂)(OH)₂]²⁻ + 2 H₂O.", "ωB97M-V": 4.2, "PBE0-D3(BJ)": 6.1, "r²SCAN-D4": 6.2, "CCSD(T)": 5.0}], "agreement": {"margin": 0.5, "all methods": {"on_each_member's_sign": {"agree": 3, "disagree": 0}, "on_each_pair's_order": {"agree": 3, "disagree": 0}}, "PBE0-D3(BJ) against ωB97M-V": {"on_each_member's_sign": {"agree": 3, "disagree": 0}, "on_each_pair's_order": {"agree": 3, "disagree": 0}, "mean_difference": 1.73, "mean_absolute_difference_as_percent_of_the_mean_size": 58.4, "mean_absolute_difference_in_changes_between_members_as_percent_of_their_mean_size": 56.5}, "r²SCAN-D4 against ωB97M-V": {"on_each_member's_sign": {"agree": 3, "disagree": 0}, "on_each_pair's_order": {"agree": 3, "disagree": 0}, "mean_difference": 1.0, "mean_absolute_difference_as_percent_of_the_mean_size": 33.7, "mean_absolute_difference_in_changes_between_members_as_percent_of_their_mean_size": 73.9}, "CCSD(T) against ωB97M-V": {"on_each_member's_sign": {"agree": 3, "disagree": 0}, "on_each_pair's_order": {"agree": 3, "disagree": 0}, "mean_difference": 0.667, "mean_absolute_difference_as_percent_of_the_mean_size": 22.5, "mean_absolute_difference_in_changes_between_members_as_percent_of_their_mean_size": 43.5}}}, {"quantity": "log₁₀ K of exchange, with no outer waters", "methods_and_checks": ["Single points in def2-TZVPD and SMD water, with any CCSD(T) in a local approximation (DLPNO) and near its basis limit, on B3LYP-D4's structures and vibrations of the lowest forms that a learned potential proposed, at 25 °C. Each species' form was chosen by ωB97M-V, allowing for outer waters, and so needn't be its lowest without them, or in another method. We found too few measured constants of this sort to check it. As a rough guide, this is the check of our binding constants. Against 553 binding constants that were measured, or follow from measured constants, ωB97M-V's values with no outer waters were 9.3 powers of ten off on average (185% of their mean size), with a mean error of +9.3.", "The local approximation can err more for a metal's oxo ions than for other species. On seven such reactions it was within 0.04 eV of canonical CCSD(T) for four, and off by 1.0, 2.2 and 2.3 powers of ten for the rest, the last being for HMnO₄'s pKa with no outer waters, which it puts at −2.0 against the canonical −4.3 (about 50% off)."], "members": [{"member": "q = +2", "note": "[TiO(H₂O)₅]²⁺ + C₂H₆O₂ ⇌ [TiO(C₂H₆O₂)(H₂O)₃]²⁺ + 2 H₂O.", "ωB97M-V": 1.2, "PBE0-D3(BJ)": 1.1, "r²SCAN-D4": 0.8, "LC-ωPBE-D3(BJ)": 1.8, "CCSD(T)": 1.3}, {"member": "q = 0", "note": "[Ti(OH)₄(H₂O)₂] + C₂H₆O₂ ⇌ [Ti(C₂H₅O₂)(OH)₃] + 3 H₂O.", "ωB97M-V": 5.0, "PBE0-D3(BJ)": 6.0, "r²SCAN-D4": 4.7, "LC-ωPBE-D3(BJ)": 6.5, "CCSD(T)": 6.1}, {"member": "q = −2", "note": "[TiO(OH)₄]²⁻ + C₂H₆O₂ ⇌ [TiO(C₂H₄O₂)(OH)₂]²⁻ + 2 H₂O.", "ωB97M-V": 2.1, "PBE0-D3(BJ)": 2.8, "r²SCAN-D4": 3.2, "LC-ωPBE-D3(BJ)": 2.6, "CCSD(T)": 3.0}], "agreement": {"margin": 0.5, "all methods": {"on_each_member's_sign": {"agree": 3, "disagree": 0}, "on_each_pair's_order": {"agree": 3, "disagree": 0}}, "PBE0-D3(BJ) against ωB97M-V": {"on_each_member's_sign": {"agree": 3, "disagree": 0}, "on_each_pair's_order": {"agree": 3, "disagree": 0}, "mean_difference": 0.533, "mean_absolute_difference_as_percent_of_the_mean_size": 21.7, "mean_absolute_difference_in_changes_between_members_as_percent_of_their_mean_size": 28.9}, "r²SCAN-D4 against ωB97M-V": {"on_each_member's_sign": {"agree": 3, "disagree": 0}, "on_each_pair's_order": {"agree": 3, "disagree": 0}, "mean_difference": 0.133, "mean_absolute_difference_as_percent_of_the_mean_size": 21.7, "mean_absolute_difference_in_changes_between_members_as_percent_of_their_mean_size": 39.5}, "LC-ωPBE-D3(BJ) against ωB97M-V": {"on_each_member's_sign": {"agree": 3, "disagree": 0}, "on_each_pair's_order": {"agree": 3, "disagree": 0}, "mean_difference": 0.867, "mean_absolute_difference_as_percent_of_the_mean_size": 31.3, "mean_absolute_difference_in_changes_between_members_as_percent_of_their_mean_size": 26.3}, "CCSD(T) against ωB97M-V": {"on_each_member's_sign": {"agree": 3, "disagree": 0}, "on_each_pair's_order": {"agree": 3, "disagree": 0}, "mean_difference": 0.7, "mean_absolute_difference_as_percent_of_the_mean_size": 25.3, "mean_absolute_difference_in_changes_between_members_as_percent_of_their_mean_size": 26.3}}}, {"quantity": "the product's shortest bond from the centre to that ligand, in Å", "methods_and_checks": ["B3LYP-D4 in C-PCM water, with no outer waters. Each species' form was chosen by ωB97M-V, allowing for outer waters, and so needn't be its lowest without them, or in another method."], "members": [{"member": "q = +2", "note": "In [TiO(C₂H₆O₂)(H₂O)₃]²⁺.", "B3LYP-D4": 2.075}, {"member": "q = 0", "note": "In [Ti(C₂H₅O₂)(OH)₃].", "B3LYP-D4": 1.841}, {"member": "q = −2", "note": "In [TiO(C₂H₄O₂)(OH)₂]²⁻.", "B3LYP-D4": 1.992}]}]}